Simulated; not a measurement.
{"formula": "Ag5Rh2F12", "space_group": "C2/m", "property": "magnetic ground state among collinear orders", "method": {"name": "r²SCAN", "program": "dft", "known_error": "On insulators without a U in our tests, it told rightly whether a magnet has a net moment or is an antiferromagnet in 124 of 135, missed measured ordered moments by 0.4 μB on average, and gave an order to 9 of 22 that really have none. Its competing phases and elements may have used any of our builds. Put on one zero, their energies agreed within 0.13 meV per atom in nine of ten, but about one magnetic run in fifty ended in another state."}, "notes": ["The moments are spins alone, and a site's is that within a sphere whose radius is about 0.4 of its atom's shortest bond.", "A label such as Ag1 counts that element's sites, in the structure's order."], "caution": "Some of these results are doubtful; see the notes after them.", "values": {"magnetic_order": "antiferromagnetic", "kind_of_order_is_decided_in_this_method": true, "net_moment_μB_per_formula_unit": 0.0, "site_moments_μB": {"Ag1": [0.44, -0.44], "F3": [0.08, -0.08]}, "list_of_orders": [{"order": "the ground state's order (spins opposed in all of the Ag1–Ag1 pairs at 6.12 Å, half at 7.16 Å and all at 7.37 Å)", "energy_meV_per_magnetic_atom": -17.4}, {"order": "spins opposed in all of the Ag1–Ag1 pairs at 6.12 Å, half at 7.16 Å and none at 7.37 Å", "energy_meV_per_magnetic_atom": -17.4}, {"order": "spins opposed in none of the Ag1–Ag1 pairs at 6.12 Å, all at 7.16 Å and all at 7.37 Å", "energy_meV_per_magnetic_atom": -0.9}, {"order": "spins opposed in none of the Ag1–Ag1 pairs at 6.12 Å, all at 7.16 Å and none at 7.37 Å", "energy_meV_per_magnetic_atom": -0.9}, {"order": "parallel spins", "energy_meV_per_magnetic_atom": 0}]}, "structure": {"cell": {"a": 12.935, "b": 6.122, "c": 7.37, "beta": 108.73}, "sites": [["Ag", "2a", 0, 0, 0], ["Ag", "4i", 0.2867, 0, 0.1021], ["Ag", "4i", 0.3029, 0, 0.6932], ["Rh", "4h", 0, 0.2516, 0.5], ["F", "4i", -0.0044, 0, 0.3258], ["F", "4i", 0.4956, 0, 0.3204], ["F", "8j", 0.1301, 0.2346, 0.0536], ["F", "8j", 0.1604, 0.2613, 0.5807]], "relaxed_in": "r²SCAN", "starting_structure": "a calculated one from the Alexandria database"}, "ground_state": {"method": "r²SCAN", "program": "dft", "energy_above_hull_meV_per_atom": 56}, "notes_on_the_results": {"notes": ["By their coarse meshes of k-points, the list's energies can be several meV off.", "Spins are opposed in all of the Ag1–Ag1 pairs at 6.12 Å and in half at 7.16 Å. The spins form alternating (1 1 −1) layers, 4.6 Å apart. With its spins parallel, the net moment is 1.00 μB per formula unit, which counts the spin outside the spheres too.", "This is the lowest state found from seven collinear starts. The list's distances and energies, per magnetic atom, are from rougher runs with fewer k-points, on the structure relaxed from parallel spins. With the full k-points, and relaxed only where that promised a gain, this state lies 17.4 meV per magnetic atom below parallel spins. Relaxing this order promised next to no gain, so its structure is the one to which the parallel start relaxed. The list leaves out further states, from −0.1 up. The atoms that count as magnetic here are 1/5 of the Ag.", "Without a U, the gap in r²SCAN of a compound with moments on an open d shell can be several times too narrow."]}}